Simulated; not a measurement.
{"formula": "In4Sn3O12", "space_group": "P1", "property": "effective masses", "method": {"name": "r²SCAN without spin–orbit coupling or phonons, as the bare bands' conductivity masses, averaged over each edge's carriers at 300 K", "program": "The DFT code and BoltzTraP2 26.3.1", "known_error": "We have no test on bands as narrow as its holes', whose masses depend strongly on the functional, and whose real carriers often hop as small polarons, while in our tests the electrons' masses of 12 semiconductors were 8% off HSE06's."}, "notes": ["A carrier's mass is the harmonic mean over directions.", "The distance to the next band is the least at one k-point, among the states within 0.1 eV of the edge.", "A density-of-states mass gives the effective density of states at 300 K, and can lie under the conductivity mass where a band isn't parabolic.", "Coordinates of k are in the reciprocal axes of the conventional cell.", "The remaining notes are on the crystal's structure and ground state.", "The gap of an oxide of Zn, Cd, In or tetravalent Sn in r²SCAN is often half the real one."], "caution": "Some of these results are doubtful; see the notes after them.", "structure": {"cell": {"a": 6.214, "b": 6.28, "c": 12.418, "alpha": 99.69, "beta": 99.26, "gamma": 99.4}, "sites": [["In", "1a", 0, 0, 0], ["In", "1a", 0.0014, 0.0001, 0.5053], ["In", "1a", 0.0874, 0.2599, 0.2806], ["In", "1a", 0.2528, 0.5538, 0.0445], ["In", "1a", 0.5366, 0.1795, 0.6495], ["In", "1a", 0.7051, 0.4706, 0.9129], ["In", "1a", 0.7098, 0.4728, 0.4164], ["In", "1a", 0.79, 0.7312, 0.6952], ["Sn", "1a", 0.0821, 0.2639, 0.7804], ["Sn", "1a", 0.2546, 0.5438, 0.5466], ["Sn", "1a", 0.3961, 0.8681, 0.8461], ["Sn", "1a", 0.3989, 0.8659, 0.3477], ["Sn", "1a", 0.5314, 0.1893, 0.147], ["Sn", "1a", 0.7909, 0.7311, 0.1917], ["O", "1a", 0.0806, 0.9118, 0.2917], ["O", "1a", 0.0861, 0.9382, 0.8072], ["O", "1a", 0.2168, 0.2991, 0.6443], ["O", "1a", 0.2191, 0.2773, 0.1373], ["O", "1a", 0.2939, 0.5526, 0.8727], ["O", "1a", 0.2999, 0.5591, 0.3832], ["O", "1a", 0.3417, 0.9788, 0.5006], ["O", "1a", 0.3511, 0.9564, 0.01], ["O", "1a", 0.4379, 0.7722, 0.684], ["O", "1a", 0.4612, 0.7522, 0.1928], ["O", "1a", 0.4808, 0.1815, 0.8179], ["O", "1a", 0.4924, 0.1754, 0.3099], ["O", "1a", 0.5633, 0.452, 0.5561], ["O", "1a", 0.5738, 0.4406, 0.0571], ["O", "1a", 0.7076, 0.8056, 0.8861], ["O", "1a", 0.7156, 0.8106, 0.3901], ["O", "1a", 0.7977, 0.0399, 0.1412], ["O", "1a", 0.808, 0.4504, 0.2523], ["O", "1a", 0.8265, 0.0466, 0.6458], ["O", "1a", 0.8275, 0.4453, 0.7567], ["O", "1a", 0.9671, 0.6919, 0.0608], ["O", "1a", 0.9795, 0.2852, 0.9337], ["O", "1a", 0.9858, 0.6834, 0.5573], ["O", "1a", 0.9874, 0.2875, 0.4392]], "relaxed_in": "r²SCAN", "starting_structure": "a calculated one from the Materials Project"}, "values": {"electron_mass_mₑ": 0.2, "electron_density_of_states_mass_mₑ": 0.2, "effective_density_of_conduction_states_at_300_K_per_cm3": 2.2e+18, "conduction_bottom_at": "Γ", "distance_to_the_next_conduction_band_eV": 2.11, "hole_mass_mₑ": 20, "hole_masses_by_direction_mₑ": {"at 12° from b": 14, "at 4° from the normal to the bc plane": 21, "at 5° from c": 30}, "hole_density_of_states_mass_mₑ": 15, "effective_density_of_valence_states_at_300_K_per_cm3": 1.5e+21, "valence_top_at": "zone-boundary point k = (0, 0.5, 0)", "distance_to_the_next_valence_band_eV": 0.01}, "ground_state": {"method": "r²SCAN", "program": "dft", "energy_above_hull_meV_per_atom": 39, "magnetic_order": "none"}, "notes_on_the_results": {"notes": ["A check of the slopes at some points suggests that the interpolation makes the holes about 9% too heavy."]}, "run_times": {"this_property": ["r²SCAN single point with band energies, 6 runs (38 atoms, 24 k-points): from 16 s (bands at 1 k-point) to 3.0 min (bands at 320 k-points) on 16 vCPUs (AMD EPYC), summing to 10 min.", "BoltzTraP2, band interpolation and Boltzmann transport (38 atoms, 14 bands, 388 irreducible k-points): 10 s on 4 vCPUs (AMD EPYC).", "Together these used 2.7 vCPU-hours."]}}